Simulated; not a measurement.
{"formula": "C12H13NO3S", "space_group": "P2_1", "property": "orbital make-up of the electronic states", "method": {"name": "r²SCAN+rVV10, with Löwdin's projections of the states", "program": "our DFT code", "known_error": "In our tests on 61 crystals, our DFT code and VASP agreed within 0.05 eV on a centre and 1 point on a share nine times in ten, but another choice of orbitals often changes a share by 10 to 60% of itself, and typically moves a centre by 0.1 eV, or by 0.3 for an early metal's d and 0.7 for a metal's p."}, "notes": ["Our DFT code projects the states on free atoms' orbitals, made orthogonal by Löwdin's method, and our own script averages over energy, so counts and shares are approximate.", "A shell's centre is the mean energy of the middle 80% of its filled states, over all its element's atoms, and its marks are the means around their 10% and 90% points. Its count includes its share of the bonds, so a formally empty shell has one too.", "What a shell has below the lowest energy that is counted, as in the 2s bands of N, O and F, is left out, so its count can be short.", "Energies are from the valence-band top, and states are counted down to −12 eV. A shell may have gaps between its marks, so its centre is a mean and needn't be a level. Weight in a distant band can pull a mark far out, and the centre too.", "The shares of the highest filled and the lowest empty state are means over any states that are degenerate with them. Those within 0.3 eV can differ, since a flatter band nearby can outweigh that state.", "The rest of the states lies in shells that aren't named, such as most elements' outer s, or in no orbital, as between the atoms.", "The remaining notes are on the crystal's structure and ground state.", "In a crystal of molecules, the gap in r²SCAN+rVV10 was typically 35 to 45% narrower than by G₀W₀ in our tests."], "values": {"filled_shells": {"C 2p": {"electrons_per_atom": 2.7, "centre_eV": -4.63, "lower_mark_eV": -9.0, "upper_mark_eV": -1.1}, "H 1s": {"electrons_per_atom": 0.7, "centre_eV": -5.16, "lower_mark_eV": -9.9, "upper_mark_eV": -2.4}, "O 2p": {"electrons_per_atom": 4.5, "centre_eV": -3.5, "lower_mark_eV": -7.6, "upper_mark_eV": -0.7}, "N 2p": {"electrons_per_atom": 3.9, "centre_eV": -4.94, "lower_mark_eV": -10.0, "upper_mark_eV": -0.2}, "S 3p": {"electrons_per_atom": 3.9, "centre_eV": -2.45, "lower_mark_eV": -7.0, "upper_mark_eV": -0.4}}, "shares_within_0.3_eV_of_the_valence_band_top_percent": {"C 2p": 31, "O 2p": 26, "N 2p": 25, "S 3p": 10, "H 1s": 6, "the rest": 2}, "shares_within_0.3_eV_of_the_conduction_band_bottom_percent": {"C 2p": 61, "O 2p": 19, "S 3p": 7, "H 1s": 2, "the rest": 10}, "shares_of_the_highest_filled_state_percent": {"O 2p": 32, "C 2p": 28, "N 2p": 22, "S 3p": 12, "H 1s": 5, "the rest": 2}, "shares_of_the_lowest_empty_state_percent": {"C 2p": 61, "O 2p": 20, "S 3p": 6, "H 1s": 2, "the rest": 11}}, "structure": {"cell": {"a": 5.144, "b": 5.63, "c": 20.385, "beta": 93.77}, "sites": [["C", "2a", 0.0386, 0.0097, 0.3067], ["C", "2a", 0.0855, 0.2947, 0.395], ["C", "2a", 0.0957, 0.6683, 0.571], ["C", "2a", 0.154, 0.214, 0.334], ["C", "2a", 0.1546, 0.7784, 0.0857], ["C", "2a", 0.1423, 0.3861, 0.6593], ["C", "2a", 0.2026, 0.5, 0.2282], ["C", "2a", 0.2121, 0.4628, 0.5976], ["C", "2a", 0.3308, 0.4082, 0.1152], ["C", "2a", 0.3632, 0.5886, 0.1733], ["C", "2a", 0.4103, 0.3256, 0.5624], ["C", "2a", 0.4156, 0.8037, 0.9049], ["H", "2a", 0.0898, 0.95, 0.2587], ["H", "2a", 0.1187, 0.4956, 0.0216], ["H", "2a", 0.1728, 0.4556, 0.4157], ["H", "2a", 0.1463, 0.7312, 0.5231], ["H", "2a", 0.1992, 0.2644, 0.1272], ["H", "2a", 0.2289, 0.226, 0.6807], ["H", "2a", 0.3227, 0.6993, 0.8648], ["H", "2a", 0.2818, 0.9433, 0.9183], ["H", "2a", 0.3636, 0.1362, 0.5619], ["H", "2a", 0.4211, 0.3854, 0.5118], ["H", "2a", 0.3963, 0.8454, 0.4124], ["H", "2a", 0.4329, 0.1149, 0.8101], ["H", "2a", 0.4524, 0.6859, 0.947], ["O", "2a", 0.0418, 0.9419, 0.0567], ["O", "2a", 0.0321, 0.0137, 0.7743], ["O", "2a", 0.2571, 0.8088, 0.1488], ["N", "2a", 0.2027, 0.5586, 0.0652], ["S", "2a", 0.3979, 0.3582, 0.2915]], "relaxed_in": "r²SCAN+rVV10", "starting_structure": "a measured one from the Crystallography Open Database"}, "ground_state": {"method": "r²SCAN+rVV10", "program": "our DFT code", "energy_above_hull_meV_per_atom": 178, "magnetic_order": "none"}, "run_times": {"this_property": ["Our DFT code, r²SCAN+rVV10 single point with density of states (60 atoms, 75 k-points, 330-point k-mesh for the density of states): 2.8 min on 16 vCPUs (Intel Xeon)."]}}